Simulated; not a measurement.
{"formula": "Hf3Cu4Sn2", "space_group": "P-62m", "property": "optical response and colour of a metal", "method": {"name": "r²SCAN", "program": "dft", "known_error": "In our tests on 21 metals, its reflectance near 633 nm missed the measured one by 4 percentage points in the median, but by 19 to 28 in copper, TiN and AuAl₂, and in an earlier test by 38 in VN."}, "notes": ["The spectrum is that of independent particles, without local fields or spin–orbit coupling. The free electrons' damping isn't calculated, but taken as 0.1 eV. The transitions between bands are smeared by 0.1 eV, and their lifetimes, which would smooth peaks and dips, are left out.", "A reflectance is a flat surface's at normal incidence, and the colour is that of its mirror reflection in daylight. They and ε are means over polarisations. The film is free-standing and has that mean ε, and the sunlight is AM1.5G. The sphere is far smaller than the wavelength, and a value for a range is a mean over photon energy.", "r²SCAN puts the filled d bands of Cu too high, so any transitions from them begin too low, in a true metal by some tenths of an eV.", "The lowest plasmon is taken as the first energy at which ε₁ rises through zero with an ε₂ under 2, or under 5 if that zero is sharp. The strongest peak of energy loss can lie far higher. Over 8 eV ε₁ often grazes zero, so the plasmon can be many eV wide, and another zero could have counted. Its energy hasn't been tested against measurement."], "values": {"unscreened_plasma_energy_of_free_electrons_eV": 2.01, "least_unscreened_plasma_energy_over_polarisations_eV": 1.77, "polarisation_of_plasmon_and_onset": "along c", "lowest_plasmon_eV": 14.98, "interband_onset_eV": null, "reflectance_percent": {"450 nm": 50, "550 nm": 52, "633 nm": 54, "650 nm": 54}, "permittivity_at_633_nm": {"ε1": 5.7, "ε2": 25}, "interband_ε2": {"0.5 eV": 40, "0.75 eV": 29, "1 eV": 24, "1.25 eV": 24, "1.5 eV": 24, "2 eV": 24, "3 eV": 14, "5 eV": 10}, "colour_CIELAB": {"L*": 77, "a*": 1, "b*": 3, "C*": 3}, "sunlight_absorbed_by_an_opaque_piece_percent": 47, "daylight_through_a_10_nm_film_percent": 21, "width_of_hyperbolic_range_eV": 0.0, "absorption_of_a_small_sphere_in_water_um2_per_um3": {"400 to 700 nm": 13, "700 to 1350 nm": 4.4}, "mean_interband_ε2_from_800_to_2500_nm": 27}, "structure": {"cell": {"a": 6.53, "c": 4.202}, "sites": [["Hf", "3f", 0.3963, 0, 0], ["Cu", "1a", 0, 0, 0], ["Cu", "3g", 0.7755, 0, 0.5], ["Sn", "2d", "1/3", "2/3", 0.5]], "relaxed_in": "r²SCAN", "starting_structure": "a calculated one from the Alexandria database"}, "ground_state": {"method": "r²SCAN", "program": "dft", "energy_above_hull_meV_per_atom": 62, "magnetic_order": "none"}, "notes_on_the_results": {"notes": ["The free electrons' plasma energy is 2.01 eV (1.8 across c and 2.4 along c). The plasmon is given for light polarised along c, where the crystal conducts best. That polarisation's ε₁ first rises through zero at 1.09 eV, but with an ε₂ of 13 that is too damped to count as a plasmon. The lowest zero that is sharp, or has little loss, is the plasmon at 14.98 eV.", "For light polarised along c, the ε₂ of the transitions between bands is already over 1 at 0.3 eV, the lowest energy that is looked at, so no onset is given. A clear window, in which it stays under 1 just above the plasmon, is looked for only where the plasmon lies under 5 eV.", "At 633 nm, depending on the polarisation, it reflects 56% across c and 50% along c, a contrast of 6 points.", "The absorption of a small sphere of it in water has no strong, clear peak between 0.5 and 5 eV, but rises to 48 μm² per μm³ by 5 eV. The sphere's plasmon needs ε₁ near −3.5 and a small ε₂.", "From 2.67 eV to 3.58 eV, ε₁ is negative for one polarisation and positive for another, and that is the widest of several such stretches. But to count as hyperbolic it has to be larger in size than ε₂ in both, and no such range is 0.05 eV wide. Within that stretch it comes nearest at 2.96 eV, where ε is −2.8 + 16i across c and 4.2 + 11i along c."]}, "run_times": {"this_property": ["r²SCAN single point with independent-particle optics (9 atoms, 490 k-points, 154 bands, k·p interpolation between the k-points): 69 s on 4 vCPUs (Intel Xeon)."]}}